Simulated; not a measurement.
{"formula": "BaSrB2O5", "space_group": "P2_1/c", "property": "band gap", "method": {"name": "HSE06, without phonons or spin–orbit coupling, but for the values that name the coupling", "program": "dft"}, "notes": ["Coordinates of k are in the reciprocal axes of the conventional cell."], "values": {"band_gap_eV": 6.04, "gap_type": "direct", "valence_top_at": "Γ", "conduction_bottom_at": "Γ", "least_direct_gap_eV": 6.04, "band_gap_with_spin_orbit_eV": 6.04}, "structure": {"cell": {"a": 6.88, "b": 20.963, "c": 8.287, "beta": 117.54}, "sites": [["Ba", "4e", 0.0014, 0.221, 0.2571], ["Ba", "4e", 0.4715, 0.0353, 0.2347], ["Sr", "4e", 0.0252, 0.5815, 0.7906], ["Sr", "4e", 0.4854, 0.1636, 0.733], ["B", "4e", 0.1398, 0.0722, 0.3907], ["B", "4e", 0.1422, 0.5578, 0.4334], ["B", "4e", 0.3589, 0.6874, 0.1139], ["B", "4e", 0.3543, 0.1868, 0.0635], ["O", "4e", 0.0513, 0.0885, 0.1989], ["O", "4e", 0.1208, 0.1179, 0.4975], ["O", "4e", 0.2313, 0.5793, 0.6077], ["O", "4e", 0.2265, 0.5081, 0.38], ["O", "4e", 0.247, 0.0161, 0.4465], ["O", "4e", 0.2718, 0.7467, 0.0868], ["O", "4e", 0.2649, 0.2385, 0.1017], ["O", "4e", 0.2646, 0.1567, 0.9005], ["O", "4e", 0.3601, 0.6475, 0.9858], ["O", "4e", 0.4456, 0.6616, 0.2967]], "relaxed_in": "r²SCAN", "starting_structure": "a guess, made by putting other elements into another crystal's structure, and relaxing or resizing it with learned potentials"}, "ground_state": {"method": "r²SCAN", "program": "dft", "energy_above_hull_meV_per_atom": 0, "band_gap_eV": 4.95, "magnetic_order": "none"}, "notes_on_the_results": {"notes": ["The valence bands are as high at a point near k = (0.27, 0, −0.29), to within 0.01 eV.", "Spin–orbit coupling doesn't change the gap in r²SCAN on this structure, and so is taken not to change HSE06's."], "on_the_method": {"known_error": "In our tests on 19 crystals other than halides to which it gave over 6 eV, HSE06 missed the measured gap, mostly an edge of absorption, by 0.65 eV on average, and was usually too narrow."}}, "run_times": {"this_property": ["HSE06 single point with band energies (72 atoms, 6 k-points, bands at 7 k-points): 52 s on 32 vCPUs (AMD EPYC).", "r²SCAN+SOC single point with band energies (72 atoms, 10 k-points, with a search for the band edges over many further k-points): 82 s on 16 vCPUs (AMD EPYC).", "Together these used 50 vCPU-minutes.", "Of these, the runs added for a study of the band edges with spin–orbit coupling (methods run: r²SCAN+SOC) used 22 vCPU-minutes.", "A calculation may also rest on runs that weren't added for it."]}}